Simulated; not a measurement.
{"formula": "CuGa3Cr8Se16", "space_group": "P-4m2", "property": "electric field gradients and quadrupole couplings", "method": {"name": "r²SCAN", "program": "dft", "known_error": "In our tests on 74 crystals, none a known magnet or with a U, 83 quadrupole couplings lay typically 10% from the measured ones, but small ones can be far off, and in four salts with nearly degenerate d orbitals Fe's Mössbauer splittings were mostly 1.6 to 3 times too large."}, "notes": ["The gradients are for atoms at rest. Vzz is the tensor's principal value of largest size. A coupling is the size of eQVzz/h, for the isotope's tabulated quadrupole moment Q (Stone, IAEA, INDC(NDS)-0833, 2021). A site's number counts its element's sites in the structure's order.", "The gradients are those of the magnetic state, whose order, uneven filling of the orbitals or slight distortion can give a site a gradient or an asymmetry that the structure's symmetry forbids. Where it makes a site's atoms differ, the largest is given. An NQR line leaves out the hyperfine field of that order, which would split it.", "The remaining notes are on the crystal's structure and ground state.", "Without a U, r²SCAN can turn an insulating sulfide or selenide with moments into a metal, as r²SCAN did GaV₄S₈ in our tests, though most such metals had no gap in HSE06 either.", "r²SCAN can give a metal moments that are too large, or that the real one lacks, and can choose the wrong order."], "caution": "Some of these results are doubtful; see the notes after them.", "values": {"sites": {"Cu": {"Vzz_1e21_V_per_m2": 0.15, "asymmetry": 0.0, "Vzz_axis": "along c", "isotope": "63Cu", "quadrupole_coupling_size_MHz": 0.774, "highest_NQR_line_MHz": 0.387}, "Ga1": {"Vzz_1e21_V_per_m2": null}, "Ga2": {"Vzz_1e21_V_per_m2": -0.73, "asymmetry": 0.88, "isotope": "69Ga", "quadrupole_coupling_size_MHz": 3.0, "highest_NQR_line_MHz": 1.68}, "Cr1": {"Vzz_1e21_V_per_m2": -0.79, "asymmetry": 0.33, "isotope": "53Cr", "quadrupole_coupling_size_MHz": 2.85, "highest_NQR_line_MHz": 1.45}, "Cr2": {"Vzz_1e21_V_per_m2": -0.91, "asymmetry": 0.14, "isotope": "53Cr", "quadrupole_coupling_size_MHz": 3.29, "highest_NQR_line_MHz": 1.65}, "Se1": {"Vzz_1e21_V_per_m2": 18.1, "asymmetry": 0.05}, "Se2": {"Vzz_1e21_V_per_m2": 2.75, "asymmetry": 0.28}, "Se3": {"Vzz_1e21_V_per_m2": 18.6, "asymmetry": 0.08}, "Se4": {"Vzz_1e21_V_per_m2": 18.1, "asymmetry": 0.06}}}, "structure": {"cell": {"a": 7.488, "c": 10.545}, "sites": [["Cu", "1a", 0, 0, 0], ["Ga", "1c", 0.5, 0.5, 0.5], ["Ga", "2g", 0, 0.5, 0.2478], ["Cr", "4j", 0.2503, 0, 0.3715], ["Cr", "4k", 0.2424, 0.5, 0.8742], ["Se", "4j", 0.2321, 0, 0.6164], ["Se", "4j", 0.2664, 0, 0.1324], ["Se", "4k", 0.2313, 0.5, 0.6333], ["Se", "4k", 0.2697, 0.5, 0.1157]], "relaxed_in": "r²SCAN", "starting_structure": "a calculated one from the Materials Project"}, "ground_state": {"method": "r²SCAN", "program": "dft", "energy_above_hull_meV_per_atom": 16, "magnetic_order": "ferromagnetic"}, "notes_on_the_results": {"notes": ["In 10²¹ V/m², Vzz comes out as −0.14 (asymmetry 0.00) at Ga1. That isn't given as a value, since it changes much with the k-points.", "By Löwdin's projections, Cu's d orbitals hold 9.78 electrons, and dxy + dx²−y² − (dxz + dyz)/2 − dz² is 0.00, with z along the axis of Vzz. These counts move charge from anions to cations, so they compare only between sites with like neighbours, and to about 0.03 electron. A positive imbalance makes Vzz more positive, but uneven p orbitals, which aren't counted, often outweigh it.", "At Ga2, Cr1, Cr2, Se1, Se2, Se3 and Se4, a coarser mesh of k-points may change the gradient by up to a quarter, or by 0.04 × 10²¹ V/m² where it is small.", "Where the asymmetry is near 1, Vzz's sign and axis say little."]}, "run_times": {"this_property": ["r²SCAN single point with electric field gradients, 2 runs (28 atoms, spin-polarised): 2.3 min (96 k-points) and 4.6 min (245 k-points) on 16 vCPUs (Intel Xeon).", "r²SCAN single point (28 atoms, 200 k-points, spin-polarised): 4.9 min on 16 vCPUs (Intel Xeon).", "Together these used 3.1 vCPU-hours."]}}